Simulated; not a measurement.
{"step": "Ti(N(CH3)2)(NH3)(Cp)* → Ti(HN(CH3)2)(NH2)(Cp)*", "abbreviations": {"Cp": "cyclopentadienyl, C5H5"}, "face": "TiN(100)", "about": "Part of a network of reactions for the thermal atomic layer deposition of TiN on itself. The slab was cut from the crystal at rev-vdW-DF2's lattice (a = 4.230 Å), and is 6.4 Å thick, with its lowest 50% of atoms held and N and Ti outermost. In rev-vdW-DF2 it had the lowest surface energy of 6 endings with the film's own formula, of 6 low-index faces that aren't polar, each in its smallest cell. In rev-vdW-DF2's tests of this slab with Cl, CO and an adatom, a finer k-mesh than the energies' moved an energy of adsorption by up to 0.03 eV (1.4%), a wider cell (where the site was the same) by 0.010 eV (0.5%), and more held layers by 0.12 eV (6.2%), where the percentages are of those energies' mean size. Its low work function can bring the program's warning of density in the vacuum, but 7.5 Å more vacuum moved the energies of NH₃, NH₂ and Br by under 0.001 eV (0.1% of their binding). Vibrations are taken on a rigid slab, so by the reduced mass the stretch of a bond to one of its N, other than H's, can be a quarter or more too low.", "method": "Plane-wave PAW DFT in our DFT code. rev-vdW-DF2 made the structures and vibrations, from starts that learned potentials proposed, and r²SCAN+rVV10, optB88-vdW and RPBE are single points on those structures. optB88-vdW is close kin to rev-vdW-DF2, so their agreement shows little, and RPBE has no dispersion, so it binds large fragments too weakly. A star marks what is adsorbed. Each fragment is alone in its cell on a clean face, where a film that grows is crowded and rough. Energies are electronic, with no zero-point energy unless they say so. The slab is Ti60N60, with its lowest 60 atoms held, in a cell of 1.34 nm² by 25 Å, with a dipole correction. Its k-mesh is 2×2 shifted for structures and 2×2 shifted for energies, which are extrapolated from a Gaussian smearing of 0.2 eV. Each energy had a search for lower electronic states. rev-vdW-DF2's also tested for a magnet, and the other methods have spin only where it found one. Wavenumbers are with the slab held still, so by the reduced mass the stretch of a bond to one of its atoms is too low, by up to about half where that atom is much the lighter. Reactants and products are each at their lowest found, and apart, from runs that aren't among those timed here. Atoms count as bonded within 1.22 times the sum of their covalent radii plus 0.1 Å, and hollows of different stacking aren't told apart.", "search": "The learned potential PET-MAD began 18 scans and 40 guesses with the bonds half made, and refined the lowest, which it also tried at 24 other places. Another learned potential climbed from 32 copies of the lowest tops. DFT tried 2 of the lowest paths, and a lower one may exist. Moves between sites and conformers are taken to be faster than the step. One calculator jumped between all these structures, which is the likely cause of any warning on its trajectory's energy.", "known_errors": ["Against 15 barriers of small molecules on Ru, Rh, Ir and NiAl, derived from measurements (three are those of functionals that match molecular beams, one of them RPBE), the mean absolute error was 0.41 eV (46% of the mean size) in rev-vdW-DF2, 0.50 (55%) in r²SCAN+rVV10, 0.35 (39%) in optB88-vdW and 0.16 (18%) in RPBE. On average rev-vdW-DF2 put the 7 from the gas 0.56 eV (77%) too low, the 5 splittings on the surface 0.29 eV (31%) too low and the 3 recombinations 0.28 eV (22%) too high. In rev-vdW-DF2, 29 differences between them of over 0.2 eV (0.87 on average) were 58% off, and 86% had the right sign. So rev-vdW-DF2 missed our pass mark (0.2 eV and 25%, with differences under 50% off and 85% right in sign). RPBE met it. Trends between faces are barely tested. No measured case had a halogen, a precursor or a large ligand, or was on Mo or a silicide.", "In all 26 whole reactions that were checked against tabulated enthalpies (of metal halides, carbonyls and RuO₄), all four methods put the way from the gaseous precursor to the film too far uphill, by a mean 1.6 to 1.9 eV a molecule (47% to 57% of the mean size). Their spread doesn't show this error, and how it's shared among the steps is unknown.", "A random 162 steps were searched again on PET-MAD alone, about three times as hard and from another seed. In rev-vdW-DF2 its top was over 0.1 eV lower (about 14% of a typical barrier) in 24, and that much higher in 11. Only 10 of the lower ones were converged saddles that lead to the products, and those were at most 0.5 eV lower.", "As a test of the program alone, VASP made r²SCAN+rVV10 single points on the same structures for 1099 steps of smaller fragments without spin. Its barriers differed from our DFT code's by a mean 0.004 eV (0.6% of their mean size), and by at most 0.03."], "outcome": "The top is a saddle that was converged on DFT's forces, with a negative curvature along its mode. DFT relaxations from its two sides gave the structures before and after it. Those could stop at 0.05 eV/Å, so either may be a shelf and no true minimum.", "top_above_the_reactants_eV": {"rev-vdW-DF2": 1.03, "r²SCAN+rVV10": 1.02, "optB88-vdW": 1.06, "RPBE": 1.07, "range": "0.05 eV, 5% of their mean size (0.04 eV without RPBE)"}, "reaction_energy_eV": {"rev-vdW-DF2": -0.01, "r²SCAN+rVV10": 0.0, "optB88-vdW": -0.01, "RPBE": -0.27, "range": "0.27 eV, of values near zero (0.01 eV without RPBE)", "signs": "too near zero to tell"}, "rates": {"about": "By transition-state theory, at kT/h over the highest in free energy of the top and the two sides, with no tunnelling, diffusion or count of equivalent paths. Where two fragments meet, a constant is per site, and is to be multiplied by both coverages. The adsorbate's atoms vibrate harmonically on a rigid slab, with imaginary modes and those under 50 cm⁻¹ raised to that, which understates the entropy of what is loosely bound.", "°C": [200, 300, 400], "forward": {"rev-vdW-DF2_zero_point_change_to_the_top_eV": -0.12, "rev-vdW-DF2_prefactor_over_the_top_at_300_°C_per_s": "1.9e+12", "log10_rate_constant_per_s": {"rev-vdW-DF2": [2.6, 4.3, 5.5], "r²SCAN+rVV10": [2.7, 4.3, 5.5], "optB88-vdW": [2.2, 3.9, 5.2], "RPBE": [2.1, 3.9, 5.1], "range": [0.6, 0.4, 0.4], "range_without_RPBE": [0.5, 0.4, 0.3]}}, "backward": {"rev-vdW-DF2_zero_point_change_to_the_top_eV": -0.15, "rev-vdW-DF2_prefactor_over_the_top_at_300_°C_per_s": "1.9e+12", "log10_rate_constant_per_s": {"rev-vdW-DF2": [2.8, 4.5, 5.7], "r²SCAN+rVV10": [3.0, 4.6, 5.8], "optB88-vdW": [2.4, 4.1, 5.4], "RPBE": [-0.4, 1.8, 3.4], "range": [3.4, 2.8, 2.4], "range_without_RPBE": [0.6, 0.5, 0.4]}}}, "in_rev-vdW-DF2": {"apart": {"Ti(N(CH3)2)(NH3)(Cp)*": "Ti to 1 N and 4 Ti; N to 1 Ti (×2)", "Ti(HN(CH3)2)(NH2)(Cp)*": "Ti to 1 N and 4 Ti; N to 1 Ti"}, "along_the_path": {"before": {"eV_against_the_top_on_the_structures_mesh": -1.04, "parting_N21–H22_Å": 1.03, "forming_N6–H22_Å": 3.14, "bonded": "Ti to 1 N and 4 Ti; N to 1 Ti (×2)"}, "top": {"eV_against_the_top_on_the_structures_mesh": 0.0, "parting_N21–H22_Å": 1.33, "forming_N6–H22_Å": 1.37, "bonded": "Ti to 1 N and 4 Ti; N to 1 Ti (×2)"}, "after": {"eV_against_the_top_on_the_structures_mesh": -1.03, "parting_N21–H22_Å": 2.98, "forming_N6–H22_Å": 1.04, "bonded": "Ti to 1 N and 4 Ti; N to 1 Ti (×2)"}}, "at_the_top": {"bonds_to_the_slab_Å": {"Ti1–N(s)": [2.02], "Ti1–Ti(s)": [2.9, 3.0, 3.06, 3.1], "N6–Ti(s)": [2.3], "N21–Ti(s)": [2.37]}, "own_bonds_Å": {"Ti1–N6": 2.47, "C2–N6": 1.47, "N6–C7": 1.48, "Ti1–C11": 2.38, "Ti1–C13": 2.3, "C11–C13": 1.43, "Ti1–C15": 2.32, "C13–C15": 1.43, "Ti1–C17": 2.4, "C15–C17": 1.42, "Ti1–C19": 2.43, "C11–C19": 1.41, "C17–C19": 1.42, "Ti1–N21": 2.16, "Ti1–H22": 1.93, "N21–H22": 1.33}, "bader_charge_e": 0.02, "bader_charges_e": {"Ti1": 1.39, "C2": 0.3, "N6": -1.12, "C7": 0.29, "C11": -0.16, "C13": -0.24, "C15": -0.15, "C17": -0.14, "C19": -0.13, "N21": -1.23}, "work_function_eV": {"clean": 3.18, "with_it": 2.79}, "d_band_centre_of_the_bonded_atoms_when_clean_eV": 0.79, "moment_of_the_cell_μB": 0.72, "largest_move_of_a_slab_atom_Å": 0.16, "wavenumbers_cm-1": "1313i 56 73 85 92 110 149 155 178 201 214 248 269 278 296 304 310 353 363 407 435 478 569 588 594 692 731 751 765 780 809 825 858 872 892 982 996 1012 1041 1048 1065 1092 1107 1113 1187 1236 1339 1354 1366 1377 1401 1408 1414 1418 1427 1441 1456 1457 1765 2852 2871 2905 2929 2964 2996 3057 3110 3124 3136 3149 3295 3436", "structure_Å": "Ti1 0.00 0.00 2.03; C2 2.34 1.72 3.00; H3 2.20 1.71 4.10; H4 3.19 2.40 2.78; H5 2.63 0.71 2.67; N6 1.14 2.18 2.29; C7 0.91 3.57 2.74; H8 0.01 3.99 2.28; H9 0.77 3.61 3.84; H10 1.78 4.20 2.48; C11 0.73 -2.03 3.03; H12 1.52 -2.64 2.62; C13 -0.66 -2.11 2.69; H14 -1.14 -2.88 2.09; C15 -1.36 -1.16 3.51; H16 -2.43 -0.99 3.49; C17 -0.41 -0.51 4.34; H18 -0.62 0.28 5.06; C19 0.87 -1.04 4.04; H20 1.81 -0.74 4.50; N21 -1.42 1.61 2.27; H22 -0.15 1.83 2.60; H23 -2.10 1.40 3.01; H24 -1.58 2.58 1.96; Ti(s) -1.77 1.25 -0.04; Ti(s) 1.22 2.01 0.00; Ti(s) -1.01 -1.72 -0.08; Ti(s) 1.97 -0.96 -0.10; N(s) 0.10 0.14 0.02"}}, "notes": ["Past the top further bonds part, to give Ti(NH2)(Cp)* + HN(CH3)2*, so the path doesn't end at the equation's products, and any backward rate follows only from detailed balance."], "run_times": ["a search for a fragment's poses with the learned potential PET-MAD (144 atoms): 1,843 s on 16 vCPUs (Intel Xeon).", "a search for a step's saddles with the learned potential PET-MAD (144 atoms): 1,472 s on 16 vCPUs (AMD EPYC).", "rev-vdW-DF2 search for a saddle and its ends in our DFT code, with the learned potential PET-MAD choosing the steps (144 atoms): 2,815 s on 16 vCPUs (Intel Xeon).", "rev-vdW-DF2 relaxation of a slab in our DFT code (120 atoms): 53 s on 16 vCPUs (AMD EPYC).", "rev-vdW-DF2 single point on a slab in our DFT code, with a search for lower electronic states, 3 runs (120 to 144 atoms): 85 to 949 s each on 16 vCPUs (AMD EPYC, Intel Xeon).", "r²SCAN+rVV10 single point on a slab in our DFT code, with a search for lower electronic states, 2 runs (120 to 144 atoms): 297 to 938 s each on 16 vCPUs (Intel Xeon).", "optB88-vdW single point on a slab in our DFT code, with a search for lower electronic states, 2 runs (120 to 144 atoms): 63 to 1,877 s each on 16 vCPUs (AMD EPYC, Intel Xeon).", "RPBE single point on a slab in our DFT code, with a search for lower electronic states, 2 runs (120 to 144 atoms): 45 to 1,233 s each on 16 vCPUs (Intel Xeon).", "searches for saddles and their ends with a learned potential, and not DFT (144 atoms): 25 s on one shared H100.", "rev-vdW-DF2 force constants of an adsorbate by finite differences in our DFT code, 4 runs (144 atoms): 2,915 to 4,727 s each on 16 vCPUs (Intel Xeon)."]}